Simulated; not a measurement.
{"formula": "Gd(OH)Se", "space_group": "P2_1/m", "property": "band gap", "method": {"name": "HSE06, without phonons or spin–orbit coupling", "program": "dft", "known_error": "In our tests on 150 semiconductors to which it gave 1 to 4 eV, HSE06 missed the measured gap by 0.3 eV on average, and was up to about 1 eV too narrow in ionic ones."}, "notes": ["Whether the gap is direct is judged in the zone of the magnetic cell, which is twice as large as the crystal's primitive cell and folds its bands.", "HSE06 with spin–orbit coupling isn't set up here for magnets.", "The remaining notes are on the crystal's structure and ground state.", "r²SCAN can choose the wrong magnetic order, or give one to a crystal that really has none."], "structure": {"cell": {"a": 5.757, "b": 4.063, "c": 6.519, "beta": 114.31}, "sites": [["Gd", "2e", 0.1478, 0.25, 0.2808], ["O", "2e", 0.8297, 0.25, 0.9055], ["H", "2e", 0.6567, 0.25, 0.8959], ["Se", "2e", 0.6862, 0.25, 0.3539]], "relaxed_in": "r²SCAN", "starting_structure": "a calculated one, made by putting other elements into a structure from the Materials Project or the Crystallography Open Database and relaxing it with the learned potential PET-OMat"}, "values": {"band_gap_eV": 3.12, "gap_type": "indirect", "least_direct_gap_eV": 3.79, "band_gap_with_spin_orbit_eV": null}, "ground_state": {"method": "r²SCAN", "program": "dft", "energy_above_hull_meV_per_atom": 0, "band_gap_eV": 2.5, "magnetic_order": "antiferromagnetic"}, "run_times": {"this_property": ["HSE06 single point with band energies (16 atoms, 30 k-points, bands at 7 k-points, spin-polarised): 27 s on 16 vCPUs (AMD EPYC)."]}}